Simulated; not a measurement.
{"material": "amorphous SiO₂/largely crystalline HfO₂ with an oxide layer of 50% La and 50% Lu", "family": "dipole layers between amorphous silica and largely crystalline hafnia", "design": {"dopant": "La", "codopant": "Lu", "share": 50}, "added_cations_1e14_per_cm2": {"La": 3.63, "Lu": 3.63}, "method": "Learned potentials made this structure. NEP89 quenched the two films, and PET-MAD relaxed them, and then, with every mass set to 25 u, melted the middle of the stack at 5000 K, held it at 3200 K for 4.5 ps, cooled it to 1400 K in 9 ps and then to 100 K, and relaxed it. r²SCAN at 500 eV (PAW, Γ point, dipole correction) then relaxed it for up to 12 steps, towards 0.12 eV/Å. Atoms tagged 0 stayed where the potentials put them, and those tagged 2 moved as one body. The undoped stacks' and crystalline oxides' values were calculated beforehand in the DFT code, with the same PAW files. A threshold shift is the vacuum step of a blank, which is the same stack with a layer of HfO₂, less this stack's.", "check_against_measurements": "This method missed its check: for six elements, differences between mean shifts were 0.32 V off, where 0.25 was allowed and predicting no change gives 0.44. That supports a large change's direction, and not its size. The other quantities are unchecked. No measured shift was compared for Lu.", "limits": "There is no silicon channel, gate metal or fixed charge, and the layer was put at the interface by hand. The potentials have no explicit long-range electrostatics. PET-MAD's energies favour large dipoles more than r²SCAN's do, so it probably exaggerates differences between layers. The slab's free faces can set its gap. The melt's height is fixed by an assumed volume for each oxide, which the added thickness mostly repeats.", "note": "This is one small glass. Its step scatters from glass to glass by 0.6 to 1.2 V, depending on the layer, so only the mean of many is a prediction. A state's shares are as the DFT code divides it among the atoms, and another division would give other shares.", "zero_of_the_shifts": "The blank only adds HfO₂ to HfO₂, which should shift nothing, yet its vacuum step lies 0.26 ± 0.05 V from that of the stack with no layer, for an unknown cause. So the zero of these shifts is unsure by about that much, and those from the blank were mostly more negative than the measured ones.", "threshold_shift_of_all_cells_V": {"mean": -0.413, "standard_error": 0.068, "cells": 128, "mean_from_the_stack_with_no_layer": -0.148}, "r2SCAN": {"vacuum_step_hafnia_less_silica_eV": -1.429, "slab_gap_eV": 3.949, "highest_filled_state_shares": {"O": 0.92, "Si": 0.02, "Hf": 0.0, "La": 0.02, "Lu": 0.03}, "lowest_empty_state_shares": {"O": 0.4, "Si": 0.0, "Hf": 0.58, "La": 0.01, "Lu": 0.0}, "threshold_shift_V": 0.463, "largest_force_left_eV_per_angstrom": 1.553, "dopants": {"La": {"effective_coordination_number": 5.97, "oxygen_bond_angstrom": 2.497, "share_of_its_oxygens_on_Si": 0.59, "share_of_its_oxygens_on_Hf": 0.48}, "Lu": {"effective_coordination_number": 5.2, "oxygen_bond_angstrom": 2.212, "share_of_its_oxygens_on_Si": 0.62, "share_of_its_oxygens_on_Hf": 0.48}}, "Si_O_Si_bridges": 37, "oxygens_on_one_Si": 22, "O_O_bonds": 0}, "HSE06_on_that_structure": {"vacuum_step_hafnia_less_silica_eV": -1.577, "slab_gap_eV": 5.02}, "structure_from_the_learned_potentials": {"cell_angstrom": [10.5, 10.5, 29.0], "elements": "O Si Si Si O O O Si O O O O O O O Si O O Si Si O O Si O O Si O O Si O Si O Si O Si O O O Si O O O O O Si Si O O O Si O O O O Si O O Si O O O O O Si O Si O Si Si Si O O O O Hf O O O Hf Hf O Hf O Hf Hf O O Hf O O O O Hf O O O O Hf Hf O O O Hf O O Hf O O O O Hf O Hf Hf O O Hf Hf Hf O O O O O O O O O Hf O O Hf Hf Hf Hf O O O O Hf O O O O O O La Lu O O Lu La O O O O O O La La O O Lu Lu", "tags": "00010101100101010011101101110001011110000001000010010101011110101100010112121211111222221212111212222222112122211212121121221211112122121122211111111111111111111111", "positions_angstrom": [[7.743, 0.365, 5.437], [9.655, 6.299, 8.056], [7.18, 1.645, 6.312], [8.371, 6.879, 10.897], [1.966, 5.513, 5.639], [2.807, 3.999, 9.577], [10.245, 7.582, 7.271], [1.497, 1.163, 10.057], [0.589, 10.446, 10.72], [6.762, 8.245, 5.242], [7.498, 1.3, 7.89], [9.04, 0.234, 12.153], [8.402, 5.485, 7.405], [3.398, 8.933, 12.757], [0.429, 5.288, 7.977], [4.229, 7.637, 13.342], [3.124, 0.401, 6.663], [3.268, 7.054, 7.401], [9.032, 9.13, 16.282], [2.106, 3.838, 11.054], [6.833, 6.676, 10.396], [9.973, 4.476, 5.685], [5.359, 7.218, 10.704], [2.692, 10.27, 15.433], [5.882, 6.712, 7.23], [9.827, 6.235, 16.078], [8.348, 8.407, 11.457], [7.28, 10.3, 10.023], [1.796, 0.036, 7.533], [5.55, 1.588, 6.112], [4.544, 6.226, 7.988], [2.303, 4.562, 15.485], [3.195, 3.532, 8.08], [9.318, 6.778, 9.557], [10.311, 1.988, 14.366], [0.655, 8.815, 12.618], [0.615, 0.805, 13.46], [1.057, 1.199, 8.428], [6.973, 10.341, 8.439], [4.412, 6.795, 5.103], [4.245, 4.676, 7.606], [9.366, 8.758, 5.251], [4.045, 2.17, 8.188], [4.813, 6.705, 12.149], [7.913, 9.271, 5.832], [8.308, 4.665, 6.008], [7.144, 5.593, 5.204], [2.264, 9.379, 8.579], [3.09, 3.298, 12.221], [2.872, 6.86, 5.824], [5.365, 10.351, 8.081], [4.424, 6.503, 9.572], [7.734, 9.245, 7.48], [5.3, 8.112, 14.411], [6.051, 6.814, 5.618], [1.071, 2.565, 10.722], [7.751, 3.126, 5.982], [7.794, 9.908, 11.539], [7.668, 9.679, 15.595], [4.664, 5.604, 15.823], [1.385, 5.214, 11.51], [1.903, 3.441, 7.068], [8.859, 5.91, 12.037], [0.908, 4.65, 6.545], [9.093, 4.916, 15.428], [3.116, 5.947, 15.471], [0.64, 10.018, 6.562], [0.274, 8.526, 6.071], [4.538, 0.976, 7.23], [0.083, 10.282, 12.278], [1.712, 7.989, 5.433], [0.292, 6.682, 14.859], [8.732, 4.275, 19.934], [2.164, 5.758, 22.076], [9.69, 2.489, 19.869], [10.137, 2.263, 21.869], [9.034, 9.751, 17.826], [2.165, 9.259, 22.079], [4.888, 2.132, 19.776], [4.091, 5.565, 19.88], [8.719, 0.653, 19.86], [7.2, 5.595, 19.398], [0.726, 7.619, 20.116], [3.63, 9.257, 23.476], [6.295, 0.514, 22.374], [7.41, 2.266, 22.077], [4.882, 5.764, 21.892], [6.295, 7.512, 22.374], [6.286, 2.112, 18.336], [4.925, 0.511, 23.849], [9.568, 2.606, 17.838], [7.741, 4.014, 23.893], [10.307, 9.576, 19.588], [5.918, 4.148, 20.312], [0.762, 3.839, 20.08], [7.407, 9.264, 22.079], [4.87, 1.18, 13.748], [3.63, 2.257, 23.476], [8.887, 2.263, 23.457], [10.179, 7.513, 23.824], [7.739, 0.515, 23.892], [10.136, 5.762, 21.869], [3.629, 5.758, 23.474], [4.882, 9.263, 21.893], [6.118, 7.338, 20.319], [3.692, 0.269, 16.994], [2.482, 7.507, 23.892], [8.743, 7.465, 16.394], [2.482, 4.008, 23.892], [4.926, 7.509, 23.849], [1.05, 0.508, 22.357], [8.731, 6.838, 19.354], [2.307, 7.713, 18.371], [1.05, 4.008, 22.354], [4.026, 8.777, 17.837], [2.482, 0.507, 23.897], [8.377, 3.342, 16.374], [8.887, 5.762, 23.456], [10.374, 5.775, 19.632], [3.787, 3.632, 18.969], [10.181, 4.009, 23.825], [3.524, 7.587, 20.027], [10.178, 0.512, 23.825], [4.926, 4.011, 23.85], [5.288, 5.896, 18.367], [4.883, 2.264, 21.893], [6.109, 0.376, 20.265], [6.501, 9.072, 18.434], [4.965, 9.03, 19.743], [3.839, 0.559, 19.12], [2.165, 2.256, 22.078], [6.57, 0.814, 14.734], [1.05, 7.509, 22.354], [8.886, 9.262, 23.457], [7.307, 0.341, 18.518], [7.409, 5.763, 22.077], [2.222, 5.699, 18.913], [10.494, 5.724, 17.504], [7.74, 7.512, 23.891], [6.295, 4.013, 22.375], [10.135, 9.262, 21.869], [5.545, 0.165, 16.342], [1.213, 9.33, 18.219], [0.734, 0.687, 20.212], [2.96, 0.608, 10.595], [10.361, 9.429, 15.524], [5.972, 7.773, 16.476], [5.259, 3.882, 17.064], [3.588, 2.298, 16.652], [7.317, 4.633, 17.535], [1.534, 8.648, 14.643], [1.639, 3.54, 17.515], [4.941, 8.774, 10.619], [6.645, 10.299, 12.608], [8.758, 1.768, 14.864], [6.569, 2.688, 15.679], [3.009, 6.753, 14.022], [2.494, 7.134, 16.418], [2.814, 2.325, 14.216], [2.291, 8.424, 10.466], [0.769, 2.219, 15.662], [10.498, 3.288, 13.454], [4.581, 0.039, 11.889], [10.497, 5.307, 13.104]]}, "structure_after_r2SCAN": {"cell_angstrom": [10.5, 10.5, 29.0], "elements": "O Si Si Si O O O Si O O O O O O O Si O O Si Si O O Si O O Si O O Si O Si O Si O Si O O O Si O O O O O Si Si O O O Si O O O O Si O O Si O O O O O Si O Si O Si Si Si O O O O Hf O O O Hf Hf O Hf O Hf Hf O O Hf O O O O Hf O O O O Hf Hf O O O Hf O O Hf O O O O Hf O Hf Hf O O Hf Hf Hf O O O O O O O O O Hf O O Hf Hf Hf Hf O O O O Hf O O O O O O La Lu O O Lu La O O O O O O La La O O Lu Lu", "tags": "00010101100101010011101101110001011110000001000010010101011110101100010112121211111222221212111212222222112122211212121121221211112122121122211111111111111111111111", "positions_angstrom": [[7.743, 0.365, 5.437], [9.655, 6.299, 8.056], [7.18, 1.645, 6.312], [8.325, 6.635, 10.899], [1.966, 5.513, 5.639], [2.836, 4.045, 9.553], [10.245, 7.582, 7.271], [1.326, 1.268, 10.058], [0.338, 10.549, 10.577], [6.762, 8.245, 5.242], [7.498, 1.3, 7.89], [8.706, -0.129, 12.096], [8.402, 5.485, 7.405], [3.061, 8.398, 11.836], [0.429, 5.288, 7.977], [3.731, 7.323, 12.88], [3.124, 0.401, 6.663], [3.268, 7.054, 7.401], [8.36, 8.885, 15.801], [1.817, 4.063, 10.815], [6.855, 6.183, 10.35], [9.973, 4.476, 5.685], [5.491, 6.986, 10.736], [2.158, 10.051, 15.091], [5.882, 6.712, 7.23], [9.223, 6.038, 15.703], [8.041, 8.099, 11.548], [7.362, 10.229, 9.958], [1.796, 0.036, 7.533], [5.55, 1.588, 6.112], [4.544, 6.226, 7.988], [1.567, 4.455, 15.007], [3.195, 3.532, 8.08], [9.343, 6.851, 9.551], [9.865, 1.714, 14.112], [0.386, 8.632, 12.253], [0.28, 0.554, 13.275], [1.057, 1.199, 8.428], [6.973, 10.341, 8.439], [4.412, 6.795, 5.103], [4.245, 4.676, 7.606], [9.366, 8.758, 5.251], [4.045, 2.17, 8.188], [4.866, 6.37, 12.118], [7.913, 9.271, 5.832], [8.308, 4.665, 6.008], [7.144, 5.593, 5.204], [2.264, 9.379, 8.579], [2.462, 3.852, 12.297], [2.872, 6.86, 5.824], [5.365, 10.351, 8.081], [4.434, 6.603, 9.546], [7.734, 9.245, 7.48], [4.417, 8.191, 14.076], [6.051, 6.814, 5.618], [0.839, 2.757, 10.509], [7.751, 3.126, 5.982], [7.405, 9.592, 11.473], [7.006, 9.33, 15.047], [4.096, 5.32, 15.249], [1.072, 5.523, 10.937], [1.903, 3.441, 7.068], [8.953, 5.624, 11.924], [0.908, 4.65, 6.545], [8.618, 4.692, 15.013], [2.554, 5.729, 14.988], [0.64, 10.018, 6.562], [0.274, 8.526, 6.071], [4.538, 0.976, 7.23], [-0.226, 10.112, 12.035], [1.712, 7.989, 5.433], [-0.215, 6.555, 14.611], [8.006, 3.961, 19.517], [1.371, 5.452, 21.647], [8.979, 2.184, 19.412], [9.344, 1.957, 21.44], [8.265, 9.558, 17.314], [1.372, 8.953, 21.65], [4.172, 1.949, 19.33], [3.453, 5.347, 19.395], [7.931, 0.404, 19.371], [6.548, 5.292, 18.943], [0.011, 7.312, 19.743], [2.837, 8.951, 23.047], [5.502, 0.208, 21.945], [6.617, 1.96, 21.648], [4.089, 5.458, 21.463], [5.502, 7.206, 21.946], [5.621, 1.92, 17.955], [4.132, 0.205, 23.42], [8.991, 2.437, 17.422], [6.948, 3.708, 23.464], [9.492, 9.257, 19.137], [5.187, 3.908, 19.882], [0.054, 3.565, 19.687], [6.614, 8.958, 21.65], [4.31, 0.847, 13.496], [2.837, 1.951, 23.047], [8.094, 1.957, 23.028], [9.386, 7.207, 23.395], [6.946, 0.21, 23.463], [9.342, 5.456, 21.44], [2.836, 5.452, 23.045], [4.089, 8.957, 21.464], [5.351, 6.969, 19.904], [3.21, 0.179, 16.546], [1.689, 7.201, 23.464], [8.101, 7.226, 15.975], [1.689, 3.702, 23.463], [4.132, 7.203, 23.42], [0.257, 0.202, 21.928], [8.03, 6.58, 18.973], [1.629, 7.474, 17.926], [0.257, 3.702, 21.925], [3.316, 8.71, 17.525], [1.689, 0.201, 23.468], [7.849, 3.141, 15.929], [8.094, 5.456, 23.028], [9.686, 5.502, 19.228], [3.164, 3.466, 18.437], [9.388, 3.703, 23.396], [2.801, 7.323, 19.602], [9.385, 0.206, 23.396], [4.132, 3.705, 23.422], [4.662, 5.669, 17.858], [4.09, 1.958, 21.464], [5.235, 0.068, 19.769], [5.866, 8.676, 18.052], [4.324, 8.642, 19.342], [2.901, 0.71, 18.5], [1.372, 1.95, 21.65], [6.104, 0.593, 14.349], [0.256, 7.203, 21.926], [8.093, 8.956, 23.028], [6.494, 0.044, 18.014], [6.616, 5.457, 21.648], [1.577, 5.463, 18.45], [9.864, 5.551, 17.139], [6.947, 7.206, 23.462], [5.502, 3.707, 21.946], [9.342, 8.956, 21.44], [5.165, -0.013, 16.147], [0.308, 8.883, 17.729], [-0.05, 0.332, 19.774], [2.755, 0.964, 10.792], [9.667, 9.257, 15.03], [5.295, 7.528, 16.013], [4.7, 3.657, 16.578], [3.114, 2.186, 16.036], [6.756, 4.413, 17.086], [0.954, 8.46, 14.422], [1.059, 3.304, 17.13], [5.64, 8.583, 10.84], [6.327, 10.345, 12.463], [8.284, 1.518, 14.528], [6.058, 2.498, 15.236], [2.424, 6.491, 13.494], [2.089, 6.957, 15.975], [2.302, 2.096, 13.734], [1.445, 7.889, 10.109], [0.287, 1.938, 15.426], [10.159, 2.992, 13.183], [4.279, -0.289, 11.625], [10.608, 5.02, 13.001]]}, "run_times": ["melt and quench of 2 cells with the learned potential PET-MAD, 64 runs (164 atoms): 2,017 to 5,329 s each on 4 vCPUs (AMD EPYC, Intel Xeon).", "r²SCAN relaxation, 128 runs (164 atoms): 129 to 757 s each on 16 vCPUs (AMD EPYC, Intel Xeon).", "HSE06 single point, 4 runs (164 atoms): 446 to 732 s each on 16 vCPUs (AMD EPYC, Intel Xeon)."]}